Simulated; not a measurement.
{"formula": "C4H2N3O4Rb", "space_group": "P2_1/c", "property": "lattice thermal conductivity", "of": {"temperature_K": 300}, "method": {"name": "the phonons' Boltzmann equation with three-phonon, four-phonon and isotope scattering, and wave-like tunnelling between branches, on forces from r²SCAN+rVV10", "program": "The DFT code, phono3py 4.13 and FourPhonon 1.3, with our own scripts for the force constants", "known_error": "In our tests near 300 K, some in PBEsol, crystals that were too anharmonic for this method or had imaginary modes came out at 0.3 to 4 times the measured value."}, "notes": ["An element's sites are numbered in the order in which the structure lists them.", "Wavevectors q are in the reciprocal axes of the conventional cell.", "The remaining notes are on the crystal's structure and ground state.", "The gap in r²SCAN+rVV10 is typically 20 to 30% too narrow, by our tests."], "caution": "Some of these results are doubtful; see the notes after them.", "values": {"conductivity_W_per_m_K": null}, "structure": {"cell": {"a": 8.344, "b": 10.275, "c": 7.372, "beta": 96.53}, "sites": [["Rb", "4e", 0.1526, 0.1523, 0.4086], ["C", "4e", 0.1754, 0.5053, 0.4283], ["C", "4e", 0.2247, 0.6401, 0.4758], ["C", "4e", 0.3556, 0.6883, 0.5898], ["C", "4e", 0.4894, 0.6282, 0.7129], ["O", "4e", 0.0716, 0.02, 0.8031], ["O", "4e", 0.2485, 0.087, 0.03], ["O", "4e", 0.4055, 0.2, 0.7104], ["O", "4e", 0.4808, 0.5043, 0.7309], ["N", "4e", 0.1371, 0.7423, 0.4027], ["N", "4e", 0.206, 0.6499, 0.9659], ["N", "4e", 0.3376, 0.6821, 0.0767], ["H", "4e", 0.3464, 0.0516, 0.1167], ["H", "4e", 0.408, 0.6096, 0.1449]], "relaxed_in": "r²SCAN+rVV10", "starting_structure": "a measured one from the Crystallography Open Database"}, "ground_state": {"method": "r²SCAN+rVV10", "program": "dft", "energy_above_hull_meV_per_atom": 175, "magnetic_order": "none"}, "notes_on_the_results": {"notes": ["The conductivity isn't settled, since the calculation gives its phonons a mean width of 10.0% of their frequencies, which is too wide for the method, whose limit is 8%. That width may be the method's error, since the crystal has stiff bonds, with phonons up to 3056 cm⁻¹, and where such bonds swing, as in a molecular ion, this method can overstate four-phonon scattering. Without four-phonon scattering, whose calculated rates are unsure once they are so high, the mean width would be 3.0%. The fitted force constants give no imaginary phonon.", "The solution itself came to 0.82 W/(m K), as a mean over directions. That and the figures below may be far off, and count as no values. In our tests, crystals that were too anharmonic mostly came out at 0.4 to 0.9 times their measured conductivities, but CuI at 4 times. The force constants were fitted to the forces in 70 randomly displaced supercells, with Born charges found by perturbation theory with r²SCAN.", "By direction, the solution came to 0.83 W/(m K) along a, 0.89 along b and 0.66 along c, and its principal values are 0.45, 0.89 and 1.12. The lowest lies 34° from c.", "The heat capacity is 1.78 MJ/(m³ K). In displacements as large as classical thermal motion's, the cubic forces are 11% of the harmonic ones. The strongest bonds set that figure, which says little of a loosely held atom. Over all the modes, most of which carry little heat, the phonons' widths are on average 10.0% of their frequencies, and would be 3.0% without four-phonon scattering. Four-phonon collisions make 27% of the scattering of those that carry the heat.", "Half of the heat is carried by phonons below 37 cm⁻¹, and nine tenths below 111, in a spectrum that reaches 3056 and whose widest gap runs from 2373 to 3014. Half is carried by free paths of over 5.3 nm, in modes that hold 0.75% of the heat capacity. Half is carried by phonons that are faster than 2.2 km/s, and half by those that live longer than 2.6 ps. These medians follow whichever modes still carry the heat, so more scattering can raise them. Those figures are of the mean over directions. In the worst one, half of the heat is carried by modes that hold 0.33% of the heat capacity, and the carriers' velocities have a median component that way of 1.9 km/s, and their lifetimes a median of 2.6 ps. In the best, those are 0.16%, 3.1 km/s and 4.0 ps.", "By frequency, in steps of 50 cm⁻¹ from zero, the shares of the heat are 69, 19, 3, 0, 2, 1, 0, 0 and 5%, with 1% above 450. By branch, counted from the lowest at each wavevector, the first 6 carry 23, 21, 23, 4, 3 and 2%, and the other 162 together 25%.", "These are the 8 modes with the largest shares of the heat on this mesh of 75 wavevectors, each with its number of equivalent wavevectors, its frequency, speed and lifetime, and their joint share: branch 3 at q = (0, 0, 1/5), ×2, 33 cm⁻¹, 4.6 km/s, 5.4 ps, 7.8%; branch 2 at q = (1/5, 0, 0), ×2, 23 cm⁻¹, 3.2 km/s, 11 ps, 6.4%; branch 3 at q = (0, 1/3, 0), ×2, 38 cm⁻¹, 3.0 km/s, 5.0 ps, 4.2%; branch 2 at q = (0, 0, 1/5), ×2, 23 cm⁻¹, 3.0 km/s, 6.4 ps, 4.1%; branch 3 at q = (1/5, 0, 0), ×2, 35 cm⁻¹, 4.7 km/s, 3.0 ps, 3.9%; branch 2 at q = (1/5, 0, −2/5), ×2, 34 cm⁻¹, 3.8 km/s, 4.0 ps, 2.9%; branch 1 at q = (0, 0, 1/5), ×2, 23 cm⁻¹, 3.0 km/s, 4.6 ps, 2.9%; branch 1 at q = (1/5, 1/3, 0), ×4, 23 cm⁻¹, 2.5 km/s, 3.2 ps, 2.7%. The modes nearest Γ also stand for the longer waves that the mesh misses, so their shares, and those of the lowest frequencies, depend on the mesh. The four-phonon rates are sampled at random, so the lifetime and share of a mode that is scattered mostly that way can be far off.", "It would be 30% higher without four-phonon scattering, the same with one isotope of each element, and the same by relaxation times. Tunnelling between modes gives 46% of it, or 0.37 W/(m K), which is left out of the shares of the heat above. Our own correction for the longest sound waves, which phono3py's mesh samples poorly, gives 11% of the conductivity. In grains of 100 nm, whose walls scatter every phonon, it is 0.77 W/(m K), or 94% as much. That includes 0.37 W/(m K) of tunnelling, which was calculated again with the walls' scattering added to the modes' widths. Of the heat in those grains, tunnelling aside, half is carried below 38 cm⁻¹ and nine tenths below 132, and the lowest three branches carry 63%. With tunnelling, the conductivity within such a grain is 0.77 W/(m K) along a, 0.87 along b and 0.62 along c. Tunnelling isn't calculated again for the mean values without four-phonon scattering and with one isotope of each element, but is held at 0.37 W/(m K).", "By the fitted force constants, the lowest optical mode at Γ is 45 cm⁻¹, with 36% of its kinetic energy on Rb, 26% on O (11% on O3), 19% on N and 18% on C; and the lowest mode of the waves that double the cell, at q = (0, 1/2, 0), is 23 cm⁻¹, with 37% of its kinetic energy on Rb, 29% on O, 17% on C and 16% on N. Under 40 cm⁻¹ the fit can be off by tens of cm⁻¹, and can hide a weak instability. A mode can be low because its atoms are heavy, so these shares needn't show which atom is held most loosely.", "At 300 K its phonons are strongly damped. Heat then also shifts their frequencies, which is left out, and can change the value by a third or more. The widths and the four-phonon share may be too high, and the conductivity too low, since the crystal has stiff bonds, with phonons up to 3056 cm⁻¹, and where such bonds swing, as in a molecular ion, this method can overstate four-phonon scattering. Hydrogen's zero-point motion is large, and its effect on the force constants is left out. In our test, r²SCAN gave LiH 1.5 times its measured conductivity, and NaH 3 times a pressed pellet's.", "In its harmonic spectrum, by frozen waves, a mode at Γ or on the zone's boundary is too soft, beside the calculation's noise, to be sure of its frequency or that it's real.", "The remaining notes are on the crystal's structure and ground state.", "Its volume ends 6% smaller than in the measured structure from which it began."]}, "run_times": {"this_property": ["Drawing of randomly displaced supercells: 9 s on 4 vCPUs (AMD EPYC).", "r²SCAN+rVV10 single point, 74 runs: from 9 s (168 atoms, 2 k-points) to 74 s (280 atoms, 4 k-points) on 16 vCPUs, summing to 32 min.", "r²SCAN DFPT permittivity and Born charges with their ground state (56 atoms, 16 k-points, further k-points of its own for the field's response): 60 s on 16 vCPUs (Intel Xeon).", "phono3py and FourPhonon, phonon Boltzmann transport with three-phonon scattering and randomly sampled four-phonon processes, after a fit of force constants to given forces (56 atoms, 75 three-phonon q-points): 21 min on 32 vCPUs (Intel Xeon).", "Together these used 20 vCPU-hours."]}}